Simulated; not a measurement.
{"formula": "LaScPd", "space_group": "P4/nmm", "property": "optical response and colour of a metal", "method": {"name": "r²SCAN", "program": "dft", "known_error": "In our tests on 21 metals, its reflectance near 633 nm missed the measured one by 4 percentage points in the median, but by 19 to 28 in copper, TiN and AuAl₂, and in an earlier test by 38 in VN."}, "notes": ["The spectrum is that of independent particles, without local fields or spin–orbit coupling. The free electrons' damping isn't calculated, but taken as 0.1 eV. The transitions between bands are smeared by 0.1 eV, and their lifetimes, which would smooth peaks and dips, are left out.", "A reflectance is a flat surface's at normal incidence, and the colour is that of its mirror reflection in daylight. They and ε are means over polarisations. The film is free-standing and has that mean ε, and the sunlight is AM1.5G. The sphere is far smaller than the wavelength, and a value for a range is a mean over photon energy. The dip is the lowest clear local minimum from 390 to 750 nm, and its place is only rough.", "r²SCAN misplaces the f levels of La, so the transitions from or to them are unreliable.", "The lowest plasmon is taken as the first energy at which ε₁ rises through zero with an ε₂ under 2, or under 5 if that zero is sharp. The strongest peak of energy loss can lie far higher. Over 8 eV ε₁ often grazes zero, so the plasmon can be many eV wide, and another zero could have counted. Its energy hasn't been tested against measurement."], "values": {"unscreened_plasma_energy_of_free_electrons_eV": 4.05, "least_unscreened_plasma_energy_over_polarisations_eV": 3.47, "polarisation_of_plasmon_and_onset": "along c", "lowest_plasmon_eV": 11.78, "interband_onset_eV": null, "reflectance_percent": {"450 nm": 43, "550 nm": 61, "633 nm": 60, "650 nm": 59}, "permittivity_at_633_nm": {"ε1": -4.5, "ε2": 21}, "dip_in_reflectance": {"wavelength_nm": 470, "reflectance_percent": 41}, "interband_ε2": {"0.5 eV": 43, "0.75 eV": 21, "1 eV": 22, "1.25 eV": 24, "1.5 eV": 20, "2 eV": 20, "3 eV": 11, "5 eV": 7.0}, "plasmonic_quality_−ε1/ε2_at_633_nm": 0.22, "colour_CIELAB": {"L*": 81, "a*": -2, "b*": 15, "C*": 15}, "sunlight_absorbed_by_an_opaque_piece_percent": 43, "daylight_through_a_10_nm_film_percent": 30, "width_of_hyperbolic_range_eV": 0.0, "absorption_of_a_small_sphere_in_water_um2_per_um3": {"400 to 700 nm": 21, "700 to 1350 nm": 5.6}, "mean_interband_ε2_from_800_to_2500_nm": 24}, "structure": {"origin_choice": 2, "cell": {"a": 4.717, "c": 6.801}, "sites": [["La", "2c", 0.25, 0.25, 0.383], ["Sc", "2a", 0.75, 0.25, 0], ["Pd", "2c", 0.25, 0.25, 0.7969]], "relaxed_in": "r²SCAN", "starting_structure": "a calculated one from the Alexandria database"}, "ground_state": {"method": "r²SCAN", "program": "dft", "energy_above_hull_meV_per_atom": 6, "magnetic_order": "none"}, "notes_on_the_results": {"notes": ["The free electrons' plasma energy is 4.05 eV (3.5 across c and 5.0 along c). The plasmon is given for light polarised along c, where the crystal conducts best. That polarisation's ε₁ first rises through zero at 2.47 eV, but with an ε₂ of 10 that is too damped to count as a plasmon. The lowest zero that is sharp, or has little loss, is the plasmon at 11.78 eV.", "Up to 8 eV, the mean ε₂ of the transitions between bands has local peaks of 27 at 1.2 eV and 12 at 2.8 eV. For light polarised along c, the ε₂ of the transitions between bands is already over 1 at 0.3 eV, the lowest energy that is looked at, so no onset is given. A clear window, in which it stays under 1 just above the plasmon, is looked for only where the plasmon lies under 5 eV.", "At 633 nm, depending on the polarisation, it reflects 58% across c and 64% along c, a contrast of 6 points.", "Between 0.5 and 5 eV, a small sphere of it in water absorbs with its most prominent peak at 2.48 eV, where its cross-section for each volume is 32 μm² per μm³ and ε is −3.4 + 7.4i for the polarisation that absorbs most. By 5 eV that cross-section has risen further, to 73. The sphere's plasmon needs ε₁ near −3.5 and a small ε₂.", "From 0.90 eV to 1.89 eV, ε₁ is negative for one polarisation and positive for another, and that is the widest of several such stretches. But to count as hyperbolic it has to be larger in size than ε₂ in both, and no such range is 0.05 eV wide. Within that stretch it comes nearest at 1.48 eV, where ε is 6.8 + 20i across c and −15 + 22i along c."]}, "run_times": {"this_property": ["r²SCAN single point with independent-particle optics (6 atoms, 392 k-points, 196-point k-mesh for the optics, 129 bands, k·p interpolation between the k-points): 54 s on 4 vCPUs (AMD EPYC)."]}}